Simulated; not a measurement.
{"formula": "CeNi2Sn", "space_group": "Pmma", "property": "relaxed structure and formation energy", "method": {"name": "r²SCAN", "program": "dft", "known_error": "On alloys and other crystals with few anions or none in our tests, it missed measured formation enthalpies by 0.05 eV per atom and volumes by 1.5% on average. Its competing phases and elements may have used any of our builds. Put on one zero, their energies agreed within 0.13 meV per atom in nine of ten, but about one magnetic run in fifty ended in another state."}, "notes": ["A learned potential took the relaxation's first steps, and DFT finished it. No distortion of lower symmetry was looked for, except any that an order of spins or orbitals brings, so the crystal may be unstable against one.", "The values with spin–orbit coupling rest on a further run, with no atom moved and the spins started along c. All the others leave it out.", "The hull is built from a list of measured and predicted phases of these elements, in the same method. Most of those were relaxed by a learned potential and then loosely by DFT, which in a few left the potential's cell as it was.", "In our tests the cohesive energies of 22 transition metals missed by 0.4 eV per atom on average, and a compound carries its elements' errors in proportion.", "The states at the Fermi level are averaged over about 0.1 eV.", "A label such as Ni1 counts that element's sites, in the structure's order.", "The formation energy is relative to fcc Ce, ferromagnetic fcc Ni and grey Sn.", "r²SCAN leaves the 4f electron of trivalent Ce at the Fermi level, which can make an insulator a metal. A partly filled 4f shell has several states in r²SCAN, and a calculation can end in one that is up to 0.1 eV per atom above the lowest. r²SCAN puts grey tin, the reference for Sn, about 0.1 eV per atom too far below white tin, the metal (against the real difference in Mehl et al., arXiv:2010.07168). So a metal's formation energy can be about 0.1 eV too high for each Sn atom, as our fit to measured intermetallics also finds, with a wide scatter. That changes its energy above the hull only where elemental Sn is a competing phase.", "r²SCAN can give a metal moments that are too large, or that the real one lacks, and can choose the wrong order.", "The moment on Ce is the spin alone, without the orbital moment, which opposes the spin and is usually larger."], "caution": "Some of these results are doubtful; see the notes after them.", "structure": {"cell": {"a": 5.256, "b": 4.083, "c": 7.031}, "sites": [["Ce", "2e", 0.25, 0, 0.2761], ["Ni", "2b", 0, 0.5, 0], ["Ni", "2e", 0.25, 0, 0.8978], ["Sn", "2f", 0.25, 0.5, 0.6745]], "relaxed_in": "r²SCAN", "before_relaxation": {"source": "a calculated one from the Alexandria database", "space_group": "Pmma", "cell": {"a": 5.239, "b": 4.09, "c": 6.99}, "sites": [["Ce", "2e", 0.25, 0, 0.2722], ["Ni", "2b", 0, 0.5, 0], ["Ni", "2e", 0.25, 0, 0.8948], ["Sn", "2f", 0.25, 0.5, 0.6631]]}}, "values": {"formation_energy_eV_per_atom": -0.47, "energy_above_hull_meV_per_atom": 48, "cohesive_energy_eV_per_atom": 4.6, "band_gap_eV": 0.0, "states_at_fermi_level_per_eV_per_atom": 1.31, "unenhanced_sommerfeld_coefficient_mJ_per_K2_per_mol_of_atoms": 3.08, "density_g_per_cm3": 8.28, "volume_Å3_per_atom": 18.86, "magnetic_order": "antiferromagnetic", "kind_of_order_is_decided_in_this_method": false, "net_moment_μB_per_formula_unit": 0.0, "formation_energy_with_spin_orbit_eV_per_atom": -0.472, "band_gap_with_spin_orbit_eV": 0.0, "states_at_fermi_level_with_spin_orbit_per_eV_per_atom": 1.36, "dimensions_of_bonding": 3, "is_polar": false, "nearest_neighbours_Å": {"Ni–Ni": 2.53, "Ni–Sn": 2.58, "Ce–Ni": 2.66}, "neighbours": {"Ce": "7 Ni (1 at 2.66, 2 at 2.90 and 4 at 3.11 Å) and 6 Sn (4 at 3.35 and 2 at 3.47 Å)", "Ni1": "6 Ni (4 at 2.53 and 2 at 2.63 Å), 2 Sn at 2.64 Å and 4 Ce at 3.11 Å [distorted icosahedron]", "Ni2": "6 Ni (4 at 2.53 and 2 at 2.99 Å), 2 Sn at 2.58 Å and 3 Ce (1 at 2.66 and 2 at 2.90 Å)", "Sn": "4 Ni (2 at 2.58 and 2 at 2.64 Å) and 6 Ce (4 at 3.35 and 2 at 3.47 Å)"}, "shortest_distances_of_other_pairs_Å": {"Sn–Sn": 3.6}, "lowest_mixture_of_other_formulas": [{"formula": "CeNiSn", "space_group": "F-43m", "share_of_atoms": 0.45, "formation_energy_eV_per_atom": -0.653, "structure_is_by_analogy": true}, {"formula": "CeNi5", "space_group": "P6/mmm", "share_of_atoms": 0.3, "formation_energy_eV_per_atom": -0.299, "structure_is_from": "the Materials Project"}, {"formula": "CeNi2Sn2", "space_group": "P2_1/m", "share_of_atoms": 0.25, "formation_energy_eV_per_atom": -0.54, "structure_is_from": "OQMD"}], "energy_above_that_mixture_meV_per_atom": 48}, "notes_on_the_results": {"notes": ["Learned potentials relaxed some other structures of this formula and put them higher, and DFT didn't calculate them. The nearest is in space group Fm-3m, and is estimated to lie about 100 meV per atom higher.", "The relaxed crystal is itself among the listed phases, one from Alexandria.", "The magnetic order is undecided, since the lowest states are too close to rank with confidence."]}, "run_times": {"relaxation_and_ground_state": ["The learned potential PET-OMat, first guess at the structure, which DFT may not use (8 atoms): 10 s on 4 vCPUs (Intel Xeon).", "r²SCAN single point, 9 runs (8 atoms): from 12 s (280 k-points, light settings) to 48 s (576 k-points, spin-polarised) on 4 vCPUs, summing to 3.6 min.", "r²SCAN single point, 10 runs (16 atoms, spin-polarised): from 11 s (160 k-points, light settings) to 2.0 min (288 k-points) on 16 vCPUs, summing to 5.9 min.", "r²SCAN relaxation (8 atoms, 280 k-points, spin-polarised, 6 steps): 76 s on 4 vCPUs (Intel Xeon Platinum 8488C).", "r²SCAN relaxation (16 atoms, 288 k-points, spin-polarised, 5 steps): 2.1 min on 16 vCPUs (AMD EPYC).", "r²SCAN single point, 2 runs (16 atoms, spin-polarised, light settings): 34 s (160 k-points) and 79 s (140 k-points) on 16 vCPUs.", "r²SCAN single point with band energies (16 atoms, 288 k-points, bands at 148 k-points, spin-polarised): 50 s on 16 vCPUs (AMD EPYC).", "r²SCAN single point with density of states (16 atoms, 64 k-points, 512-point k-mesh for the density of states, spin-polarised): 32 s on 16 vCPUs (AMD EPYC).", "r²SCAN+SOC single point with density of states (16 atoms, 64 k-points, 512-point k-mesh for the density of states): 1.7 min on 16 vCPUs (AMD EPYC).", "Together these used 3.8 vCPU-hours."]}}